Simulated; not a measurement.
{"material": "amorphous Hf₀.₇Al₀.₃O₁.₃₅N₀.₃₄ on GaN", "family": "amorphous insulators on GaN and silicon carbide", "design": {"channel": "GaN", "host": "Hf", "guest": "Al", "share": 0.3, "nitrogen": 0.2}, "what": "one periodic stack of amorphous Hf₀.₇Al₀.₃O₁.₃₅N₀.₃₄ and GaN(0001), with two interfaces", "formula": "Al13Ga120Hf30H18N137O63", "method": "Quenched from the melt with the learned potential PET-MAD, and partly relaxed in r²SCAN with the channel's inner planes held. The barriers use this stack's line-up, HSE06 edges for the channel, and dielectric-dependent PBE0 edges for the vibrating glass. The channel is two mirrored halves, whose backs are capped with hydrogen and face each other across a gap.", "check_against_measurements": {"summary": "Barriers for holes were compared with 18 photoemission values from three groups, mostly of simple oxides on GaN. A change of insulator within one group's values was 0.63 eV off, against 1.03 eV for predicting no change, but among the metal oxides alone it was hardly better than predicting no change. Barriers for electrons failed the same check (1.6 eV off, no better than no change), and oxynitrides, the interface's own dipole and the other properties are unchecked.", "properties": {"barrier for holes": {"bar": "missed, with an error in a change of 0.63 eV, where 0.5 was allowed and predicting no change gives 1.03", "least_change_taken_as_resolved": "0.65 eV"}}, "failed": {"barrier for electrons": "an error in a change of 1.63 eV, against a bar of 0.50 and 1.60 for predicting no change"}}, "known_limit": "Against 12 measured cases on GaN and SiC, ten of this method's conduction edges were within about 0.8 eV, as often high as low. MgO's was about 3 eV too low, and that of an oxide of Al and Ti 1.5 eV too high. So a change in the barrier for electrons between insulators was no better than predicting none.", "caveats": ["By our own rule, a cell is partly crystallised if its cations' strongest Bragg peak is over half a perfect crystal's. Glassy ones have 0.15 to 0.4 of it, and some lie between.", "The hybrid's gaps of these glasses can miss those of real films by about 2 eV either way. Silica's is 9.9 eV against a measured 8.9 (Afanas'ev and Stesmans, 2000), and MgO's barriers on GaN are 2.3 eV for holes and 0.1 for electrons, against a measured 1.2 and 2.8 (Supardan and colleagues, 2019)."], "against_photoemission": "This very pair wasn't compared. In the check's HfO₂ on GaN, the barrier for holes is 0.31 eV above the median of 2 series of measurements (whose values span 1.3 eV). Nitrogen moves the valence edge, and this design may miss by another amount.", "quench_ps": 13.8, "partly_crystallised": false, "strongest_bragg_peak_of_the_cations": 0.339, "barriers_ev": {"electrons": 1.753, "holes": -0.012}, "r2scan_gap_at_one_k_point_ev": 1.57, "largest_force_left_ev_angstrom": 0.048, "structure_from_learned_potential": {"lattice_angstrom": [[9.567, 5.524, 0.0], [-9.567, 5.524, 0.0], [0.0, 0.0, 46.328]], "sites_fractional": [["Ga", 0.0009, 0.4985, 0.6057], ["Ga", 0.171, 0.8354, 0.6034], ["Ga", 0.0044, 0.0018, 0.6051], ["Ga", 0.17, 0.3411, 0.6065], ["Ga", 0.3392, 0.6703, 0.6059], ["Ga", 0.3402, 0.1672, 0.6063], ["Ga", 0.4989, 0.5018, 0.6041], ["Ga", 0.6733, 0.8403, 0.6034], ["Ga", 0.5046, 0.0021, 0.6041], ["Ga", 0.6726, 0.3361, 0.6031], ["Ga", 0.8423, 0.6705, 0.605], ["Ga", 0.8415, 0.1701, 0.6062], ["N", 0.1698, 0.6665, 0.5928], ["N", 0.3384, 0.0025, 0.5909], ["N", 0.1733, 0.1721, 0.5942], ["N", 0.3355, 0.5038, 0.591], ["N", 0.5032, 0.8356, 0.5911], ["N", 0.5037, 0.336, 0.5917], ["N", 0.671, 0.6686, 0.5931], ["N", 0.8412, 0.0048, 0.5908], ["N", 0.672, 0.168, 0.5917], ["N", 0.8374, 0.5027, 0.591], ["N", 0.0055, 0.8381, 0.5906], ["N", 0.0038, 0.3353, 0.5912], ["Ga", 0.167, 0.666, 0.5498], ["Ga", 0.3342, 0.0008, 0.549], ["Ga", 0.1677, 0.1678, 0.5504], ["Ga", 0.3329, 0.5003, 0.5493], ["Ga", 0.4998, 0.8333, 0.5491], ["Ga", 0.5, 0.3332, 0.5493], ["Ga", 0.6675, 0.6668, 0.5497], ["Ga", 0.8348, 0.0013, 0.5491], ["Ga", 0.6678, 0.1665, 0.5493], ["Ga", 0.8344, 0.5006, 0.5491], ["Ga", 0.0005, 0.8342, 0.5489], ["Ga", 0.0004, 0.3334, 0.5495], ["N", 0.0, 0.5, 0.5358], ["N", 0.1667, 0.8333, 0.5358], ["N", 0.0, 0.0, 0.5358], ["N", 0.1667, 0.3333, 0.5358], ["N", 0.3333, 0.6667, 0.5358], ["N", 0.3333, 0.1667, 0.5358], ["N", 0.5, 0.5, 0.5358], ["N", 0.6667, 0.8333, 0.5358], ["N", 0.5, 0.0, 0.5358], ["N", 0.6667, 0.3333, 0.5358], ["N", 0.8333, 0.6667, 0.5358], ["N", 0.8333, 0.1667, 0.5358], ["Ga", 0.0, 0.5, 0.4935], ["Ga", 0.1667, 0.8333, 0.4935], ["Ga", 0.0, 0.0, 0.4935], ["Ga", 0.1667, 0.3333, 0.4935], ["Ga", 0.3333, 0.6667, 0.4935], ["Ga", 0.3333, 0.1667, 0.4935], ["Ga", 0.5, 0.5, 0.4935], ["Ga", 0.6667, 0.8333, 0.4935], ["Ga", 0.5, 0.0, 0.4935], ["Ga", 0.6667, 0.3333, 0.4935], ["Ga", 0.8333, 0.6667, 0.4935], ["Ga", 0.8333, 0.1667, 0.4935], ["N", 0.1667, 0.6667, 0.4797], ["N", 0.3333, 1.0, 0.4797], ["N", 0.1667, 0.1667, 0.4797], ["N", 0.3333, 0.5, 0.4797], ["N", 0.5, 0.8333, 0.4797], ["N", 0.5, 0.3333, 0.4797], ["N", 0.6667, 0.6667, 0.4797], ["N", 0.8333, 1.0, 0.4797], ["N", 0.6667, 0.1667, 0.4797], ["N", 0.8333, 0.5, 0.4797], ["N", 0.0, 0.8333, 0.4797], ["N", 1.0, 0.3333, 0.4797], ["Ga", 0.1667, 0.6667, 0.4374], ["Ga", 0.3333, 1.0, 0.4374], ["Ga", 0.1667, 0.1667, 0.4374], ["Ga", 0.3333, 0.5, 0.4374], ["Ga", 0.5, 0.8333, 0.4374], ["Ga", 0.5, 0.3333, 0.4374], ["Ga", 0.6667, 0.6667, 0.4374], ["Ga", 0.8333, 1.0, 0.4374], ["Ga", 0.6667, 0.1667, 0.4374], ["Ga", 0.8333, 0.5, 0.4374], ["Ga", 0.0, 0.8333, 0.4374], ["Ga", 1.0, 0.3333, 0.4374], ["N", 0.0, 0.5, 0.4236], ["N", 0.1667, 0.8333, 0.4236], ["N", 0.0, 0.0, 0.4236], ["N", 0.1667, 0.3333, 0.4236], ["N", 0.3333, 0.6667, 0.4236], ["N", 0.3333, 0.1667, 0.4236], ["N", 0.5, 0.5, 0.4236], ["N", 0.6667, 0.8333, 0.4236], ["N", 0.5, 0.0, 0.4236], ["N", 0.6667, 0.3333, 0.4236], ["N", 0.8333, 0.6667, 0.4236], ["N", 0.8333, 0.1667, 0.4236], ["Ga", 0.0, 0.5, 0.3814], ["Ga", 0.1667, 0.8333, 0.3814], ["Ga", 0.0, 0.0, 0.3814], ["Ga", 0.1667, 0.3333, 0.3814], ["Ga", 0.3333, 0.6667, 0.3814], ["Ga", 0.3333, 0.1667, 0.3814], ["Ga", 0.5, 0.5, 0.3814], ["Ga", 0.6667, 0.8333, 0.3814], ["Ga", 0.5, 0.0, 0.3814], ["Ga", 0.6667, 0.3333, 0.3814], ["Ga", 0.8333, 0.6667, 0.3814], ["Ga", 0.8333, 0.1667, 0.3814], ["N", 0.1667, 0.6667, 0.3676], ["N", 0.3333, 1.0, 0.3676], ["N", 0.1667, 0.1667, 0.3676], ["N", 0.3333, 0.5, 0.3676], ["N", 0.5, 0.8333, 0.3676], ["N", 0.5, 0.3333, 0.3676], ["N", 0.6667, 0.6667, 0.3676], ["N", 0.8333, 1.0, 0.3676], ["N", 0.6667, 0.1667, 0.3676], ["N", 0.8333, 0.5, 0.3676], ["N", 0.0, 0.8333, 0.3676], ["N", 1.0, 0.3333, 0.3676], ["H", 0.3333, 1.0, 0.3456], ["H", 0.1667, 0.1667, 0.3456], ["H", 0.3333, 0.5, 0.3456], ["H", 0.5, 0.8333, 0.3456], ["H", 0.6667, 0.6667, 0.3456], ["H", 0.6667, 0.1667, 0.3456], ["H", 0.8333, 0.5, 0.3456], ["H", 0.0, 0.8333, 0.3456], ["H", 1.0, 0.3333, 0.3456], ["Ga", 0.0003, 0.5021, 0.0007], ["Ga", 0.1655, 0.8336, 0.9995], ["Ga", 0.9995, 0.9989, 0.0017], ["Ga", 0.1643, 0.3328, 0.0005], ["Ga", 0.3327, 0.6685, 0.9989], ["Ga", 0.3335, 0.1696, 0.0007], ["Ga", 0.4998, 0.5032, 0.999], ["Ga", 0.6662, 0.8347, 0.0001], ["Ga", 0.4977, 0.0019, 0.0004], ["Ga", 0.6639, 0.3346, 0.0006], ["Ga", 0.8344, 0.6685, 0.0004], ["Ga", 0.832, 0.1669, 0.0011], ["N", 0.1674, 0.6664, 0.0142], ["N", 0.3325, 0.0025, 0.0138], ["N", 0.1666, 0.1682, 0.0142], ["N", 0.3316, 0.5006, 0.0126], ["N", 0.4996, 0.8359, 0.0134], ["N", 0.4981, 0.3369, 0.0141], ["N", 0.6659, 0.6684, 0.0138], ["N", 0.8324, 0.0007, 0.0141], ["N", 0.6649, 0.1676, 0.0136], ["N", 0.8319, 0.4991, 0.014], ["N", 0.0005, 0.8337, 0.0148], ["N", 0.999, 0.3337, 0.0141], ["Ga", 0.1671, 0.6667, 0.056], ["Ga", 0.333, 0.0, 0.056], ["Ga", 0.1669, 0.1669, 0.0563], ["Ga", 0.3335, 0.5005, 0.0555], ["Ga", 0.4999, 0.8335, 0.0558], ["Ga", 0.4998, 0.3342, 0.0561], ["Ga", 0.6666, 0.6668, 0.0559], ["Ga", 0.8331, 0.9998, 0.0563], ["Ga", 0.6663, 0.1668, 0.0561], ["Ga", 0.8333, 0.4999, 0.0561], ["Ga", 0.0004, 0.8331, 0.0564], ["Ga", 0.0001, 0.3337, 0.0563], ["N", 0.0, 0.5, 0.0699], ["N", 0.1667, 0.8333, 0.0699], ["N", 0.0, 0.0, 0.0699], ["N", 0.1667, 0.3333, 0.0699], ["N", 0.3333, 0.6667, 0.0699], ["N", 0.3333, 0.1667, 0.0699], ["N", 0.5, 0.5, 0.0699], ["N", 0.6667, 0.8333, 0.0699], ["N", 0.5, 0.0, 0.0699], ["N", 0.6667, 0.3333, 0.0699], ["N", 0.8333, 0.6667, 0.0699], ["N", 0.8333, 0.1667, 0.0699], ["Ga", 0.0, 0.5, 0.1121], ["Ga", 0.1667, 0.8333, 0.1121], ["Ga", 0.0, 0.0, 0.1121], ["Ga", 0.1667, 0.3333, 0.1121], ["Ga", 0.3333, 0.6667, 0.1121], ["Ga", 0.3333, 0.1667, 0.1121], ["Ga", 0.5, 0.5, 0.1121], ["Ga", 0.6667, 0.8333, 0.1121], ["Ga", 0.5, 0.0, 0.1121], ["Ga", 0.6667, 0.3333, 0.1121], ["Ga", 0.8333, 0.6667, 0.1121], ["Ga", 0.8333, 0.1667, 0.1121], ["N", 0.1667, 0.6667, 0.1259], ["N", 0.3333, 1.0, 0.1259], ["N", 0.1667, 0.1667, 0.1259], ["N", 0.3333, 0.5, 0.1259], ["N", 0.5, 0.8333, 0.1259], ["N", 0.5, 0.3333, 0.1259], ["N", 0.6667, 0.6667, 0.1259], ["N", 0.8333, 1.0, 0.1259], ["N", 0.6667, 0.1667, 0.1259], ["N", 0.8333, 0.5, 0.1259], ["N", 0.0, 0.8333, 0.1259], ["N", 1.0, 0.3333, 0.1259], ["Ga", 0.1667, 0.6667, 0.1682], ["Ga", 0.3333, 1.0, 0.1682], ["Ga", 0.1667, 0.1667, 0.1682], ["Ga", 0.3333, 0.5, 0.1682], ["Ga", 0.5, 0.8333, 0.1682], ["Ga", 0.5, 0.3333, 0.1682], ["Ga", 0.6667, 0.6667, 0.1682], ["Ga", 0.8333, 1.0, 0.1682], ["Ga", 0.6667, 0.1667, 0.1682], ["Ga", 0.8333, 0.5, 0.1682], ["Ga", 0.0, 0.8333, 0.1682], ["Ga", 1.0, 0.3333, 0.1682], ["N", 0.0, 0.5, 0.182], ["N", 0.1667, 0.8333, 0.182], ["N", 0.0, 0.0, 0.182], ["N", 0.1667, 0.3333, 0.182], ["N", 0.3333, 0.6667, 0.182], ["N", 0.3333, 0.1667, 0.182], ["N", 0.5, 0.5, 0.182], ["N", 0.6667, 0.8333, 0.182], ["N", 0.5, 0.0, 0.182], ["N", 0.6667, 0.3333, 0.182], ["N", 0.8333, 0.6667, 0.182], ["N", 0.8333, 0.1667, 0.182], ["Ga", 0.0, 0.5, 0.2242], ["Ga", 0.1667, 0.8333, 0.2242], ["Ga", 0.0, 0.0, 0.2242], ["Ga", 0.1667, 0.3333, 0.2242], ["Ga", 0.3333, 0.6667, 0.2242], ["Ga", 0.3333, 0.1667, 0.2242], ["Ga", 0.5, 0.5, 0.2242], ["Ga", 0.6667, 0.8333, 0.2242], ["Ga", 0.5, 0.0, 0.2242], ["Ga", 0.6667, 0.3333, 0.2242], ["Ga", 0.8333, 0.6667, 0.2242], ["Ga", 0.8333, 0.1667, 0.2242], ["N", 0.1667, 0.6667, 0.2381], ["N", 0.3333, 1.0, 0.2381], ["N", 0.1667, 0.1667, 0.2381], ["N", 0.3333, 0.5, 0.2381], ["N", 0.5, 0.8333, 0.2381], ["N", 0.5, 0.3333, 0.2381], ["N", 0.6667, 0.6667, 0.2381], ["N", 0.8333, 1.0, 0.2381], ["N", 0.6667, 0.1667, 0.2381], ["N", 0.8333, 0.5, 0.2381], ["N", 0.0, 0.8333, 0.2381], ["N", 1.0, 0.3333, 0.2381], ["H", 0.3333, 1.0, 0.2601], ["H", 0.1667, 0.1667, 0.2601], ["H", 0.3333, 0.5, 0.2601], ["H", 0.5, 0.8333, 0.2601], ["H", 0.6667, 0.6667, 0.2601], ["H", 0.6667, 0.1667, 0.2601], ["H", 0.8333, 0.5, 0.2601], ["H", 0.0, 0.8333, 0.2601], ["H", 1.0, 0.3333, 0.2601], ["Hf", 0.8862, 0.5409, 0.6751], ["N", 0.8117, 0.4775, 0.8502], ["O", 0.1742, 0.6786, 0.91], ["O", 0.4694, 0.2536, 0.7528], ["Hf", 0.6969, 0.2761, 0.7311], ["O", 0.9708, 0.8917, 0.8031], ["O", 0.7986, 0.7352, 0.7528], ["O", 0.6581, 0.1698, 0.915], ["O", 0.5148, 0.8496, 0.9155], ["O", 0.7559, 0.2829, 0.8006], ["Hf", 0.6765, 0.5118, 0.9361], ["Al", 0.0294, 0.8489, 0.6611], ["N", 0.2082, 0.0822, 0.8499], ["N", 0.8335, 0.5193, 0.9086], ["Hf", 0.0212, 0.6102, 0.8364], ["N", 0.9869, 0.8194, 0.9094], ["Al", 0.34, 0.9865, 0.6625], ["O", 0.6899, 0.5315, 0.6855], ["Hf", 0.5419, 0.8331, 0.6718], ["O", 0.3629, 0.8675, 0.6905], ["O", 0.1833, 0.8642, 0.6431], ["O", 0.0547, 0.7009, 0.7489], ["O", 0.6134, 0.4566, 0.799], ["Al", 0.404, 0.0934, 0.7739], ["O", 0.8274, 0.9952, 0.913], ["Al", 0.8789, 0.6281, 0.7607], ["O", 0.2126, 0.9873, 0.6895], ["O", 0.9775, 0.474, 0.6451], ["N", 0.0398, 0.7816, 0.855], ["O", 0.6257, 0.3285, 0.9611], ["Hf", 0.1664, 0.7576, 0.7123], ["O", 0.5219, 0.1981, 0.6971], ["Al", 0.3207, 0.4034, 0.7224], ["O", 0.9879, 0.7439, 0.6931], ["Hf", 0.7206, 0.3315, 0.885], ["Hf", 0.4663, 0.6739, 0.7657], ["O", 0.4994, 0.6482, 0.6895], ["O", 0.0744, 0.5694, 0.6945], ["N", 0.638, 0.0201, 0.699], ["Hf", 0.8073, 0.8804, 0.7852], ["O", 0.8974, 0.6847, 0.643], ["N", 0.74, 0.4658, 0.7446], ["N", 0.3248, 0.731, 0.7429], ["Hf", 0.4836, 0.1728, 0.9343], ["O", 0.5648, 0.0921, 0.7594], ["O", 0.6899, 0.8815, 0.6425], ["Hf", 0.1709, 0.5121, 0.8926], ["O", 0.7036, 0.6617, 0.8481], ["O", 0.6255, 0.8663, 0.7481], ["N", 0.8539, 0.1689, 0.647], ["Hf", 0.68, 0.6762, 0.7118], ["O", 0.6551, 0.1716, 0.8555], ["Al", 0.5736, 0.4354, 0.7609], ["O", 0.363, 0.688, 0.959], ["O", 0.8302, 0.2114, 0.744], ["Hf", 0.8532, 0.8512, 0.9344], ["O", 0.4247, 0.0386, 0.8084], ["Hf", 0.6237, 0.0979, 0.8176], ["Hf", 0.0263, 0.3574, 0.6768], ["Al", 0.7557, 0.4389, 0.8121], ["O", 0.3545, 0.542, 0.9033], ["O", 0.027, 0.4356, 0.7755], ["O", 0.4582, 0.4683, 0.6441], ["O", 0.6776, 0.8496, 0.9596], ["Hf", 0.0026, 0.6633, 0.9366], ["O", 0.3127, 0.592, 0.7922], ["Hf", 0.1638, 0.9823, 0.8899], ["O", 0.178, 0.3879, 0.6456], ["O", 0.5543, 0.3299, 0.9047], ["N", 0.1012, 0.2433, 0.8003], ["O", 0.6762, 0.3373, 0.6441], ["Hf", 0.3264, 0.1441, 0.717], ["O", 0.2485, 0.1097, 0.7884], ["Hf", 0.6925, 0.1748, 0.667], ["O", 0.0081, 0.3538, 0.9099], ["Hf", 0.1443, 0.9204, 0.8214], ["O", 0.9035, 0.5849, 0.7968], ["O", 0.337, 0.9989, 0.9103], ["O", 0.9876, 0.9746, 0.6463], ["Hf", 0.6888, 0.0199, 0.9325], ["O", 0.3224, 0.1769, 0.9598], ["Al", 0.1589, 0.1598, 0.947], ["O", 0.2181, 0.2292, 0.738], ["Al", 0.5746, 0.57, 0.8232], ["O", 0.5009, 0.9995, 0.6455], ["O", 0.1252, 0.5249, 0.8527], ["Al", 0.1193, 0.1441, 0.7702], ["N", 0.8408, 0.6673, 0.96], ["O", 0.8366, 0.1783, 0.9606], ["O", 0.5146, 0.5256, 0.9587], ["Hf", 0.2549, 0.2484, 0.8239], ["N", 0.172, 0.8101, 0.9602], ["Hf", 0.9205, 0.2328, 0.7838], ["O", 0.3793, 0.1606, 0.6459], ["O", 0.3759, 0.6771, 0.6457], ["Al", 0.3431, 0.5181, 0.6647], ["Al", 0.9902, 0.3282, 0.947], ["O", 0.9633, 0.1546, 0.6932], ["O", 0.0116, 0.0068, 0.9616], ["Hf", 0.8335, 0.668, 0.8777], ["Hf", 0.5047, 0.6663, 0.9296], ["O", 0.1642, 0.1345, 0.9105], ["O", 0.6081, 0.7094, 0.7977], ["N", 0.6849, 0.6748, 0.9115], ["N", 0.7751, 0.8684, 0.6941], ["N", 0.9348, 0.0503, 0.7592], ["Hf", 0.4822, 0.9308, 0.7319], ["O", 0.132, 0.3006, 0.9598], ["O", 0.7577, 0.0327, 0.8042], ["N", 0.4843, 0.5239, 0.7431], ["O", 0.4082, 0.4341, 0.8317], ["N", 0.8204, 0.3369, 0.6931], ["Hf", 0.8192, 0.0347, 0.7231], ["Hf", 0.5226, 0.3535, 0.6662], ["Hf", 0.1717, 0.6318, 0.7755], ["O", 0.4963, 0.0125, 0.9589], ["O", 0.9995, 0.4852, 0.9603], ["O", 0.383, 0.33, 0.6961], ["Hf", 0.3291, 0.8305, 0.9358], ["Al", 0.8619, 0.0105, 0.6635], ["O", 0.1747, 0.7558, 0.8078], ["O", 0.2287, 0.4472, 0.6973], ["O", 0.3142, 0.9826, 0.742]]}, "structure_after_r2scan": {"lattice_angstrom": [[9.567, 5.524, 0.0], [-9.567, 5.524, 0.0], [0.0, 0.0, 46.328]], "sites_fractional": [["Ga", 0.9988, 0.4969, 0.6061], ["Ga", 0.1687, 0.8338, 0.6035], ["Ga", 0.002, 0.9996, 0.6058], ["Ga", 0.1681, 0.3396, 0.6066], ["Ga", 0.3372, 0.6686, 0.6061], ["Ga", 0.3384, 0.1658, 0.6061], ["Ga", 0.4969, 0.5, 0.6046], ["Ga", 0.6714, 0.839, 0.6038], ["Ga", 0.5012, 0.9999, 0.6046], ["Ga", 0.6706, 0.3358, 0.6035], ["Ga", 0.8415, 0.67, 0.6057], ["Ga", 0.8394, 0.1684, 0.6069], ["N", 0.168, 0.6649, 0.5927], ["N", 0.3365, 0.0009, 0.5907], ["N", 0.1708, 0.1702, 0.5942], ["N", 0.334, 0.5026, 0.591], ["N", 0.5016, 0.8343, 0.5912], ["N", 0.5019, 0.3351, 0.5916], ["N", 0.6695, 0.6674, 0.5933], ["N", 0.8397, 0.0034, 0.591], ["N", 0.6696, 0.1669, 0.592], ["N", 0.836, 0.5022, 0.5911], ["N", 0.0037, 0.837, 0.5906], ["N", 0.0018, 0.3339, 0.5913], ["Ga", 0.1668, 0.6657, 0.55], ["Ga", 0.334, 0.0005, 0.5491], ["Ga", 0.1671, 0.1674, 0.5506], ["Ga", 0.3328, 0.5002, 0.5494], ["Ga", 0.4996, 0.8332, 0.5493], ["Ga", 0.5, 0.3334, 0.5495], ["Ga", 0.6674, 0.6666, 0.5501], ["Ga", 0.8348, 0.0014, 0.5494], ["Ga", 0.6675, 0.1664, 0.5497], ["Ga", 0.8343, 0.5007, 0.5494], ["Ga", 0.0002, 0.8341, 0.5491], ["Ga", 0.0001, 0.3332, 0.5497], ["N", 0.0, 0.5, 0.5358], ["N", 0.1667, 0.8333, 0.5358], ["N", 0.0, 0.0, 0.5358], ["N", 0.1667, 0.3333, 0.5358], ["N", 0.3333, 0.6667, 0.5358], ["N", 0.3333, 0.1667, 0.5358], ["N", 0.5, 0.5, 0.5358], ["N", 0.6667, 0.8333, 0.5358], ["N", 0.5, 0.0, 0.5358], ["N", 0.6667, 0.3333, 0.5358], ["N", 0.8333, 0.6667, 0.5358], ["N", 0.8333, 0.1667, 0.5358], ["Ga", 0.0, 0.5, 0.4935], ["Ga", 0.1667, 0.8333, 0.4935], ["Ga", 0.0, 0.0, 0.4935], ["Ga", 0.1667, 0.3333, 0.4935], ["Ga", 0.3333, 0.6667, 0.4935], ["Ga", 0.3333, 0.1667, 0.4935], ["Ga", 0.5, 0.5, 0.4935], ["Ga", 0.6667, 0.8333, 0.4935], ["Ga", 0.5, 0.0, 0.4935], ["Ga", 0.6667, 0.3333, 0.4935], ["Ga", 0.8333, 0.6667, 0.4935], ["Ga", 0.8333, 0.1667, 0.4935], ["N", 0.1667, 0.6667, 0.4797], ["N", 0.3333, 1.0, 0.4797], ["N", 0.1667, 0.1667, 0.4797], ["N", 0.3333, 0.5, 0.4797], ["N", 0.5, 0.8333, 0.4797], ["N", 0.5, 0.3333, 0.4797], ["N", 0.6667, 0.6667, 0.4797], ["N", 0.8333, 1.0, 0.4797], ["N", 0.6667, 0.1667, 0.4797], ["N", 0.8333, 0.5, 0.4797], ["N", 0.0, 0.8333, 0.4797], ["N", 1.0, 0.3333, 0.4797], ["Ga", 0.1667, 0.6667, 0.4374], ["Ga", 0.3333, 1.0, 0.4374], ["Ga", 0.1667, 0.1667, 0.4374], ["Ga", 0.3333, 0.5, 0.4374], ["Ga", 0.5, 0.8333, 0.4374], ["Ga", 0.5, 0.3333, 0.4374], ["Ga", 0.6667, 0.6667, 0.4374], ["Ga", 0.8333, 1.0, 0.4374], ["Ga", 0.6667, 0.1667, 0.4374], ["Ga", 0.8333, 0.5, 0.4374], ["Ga", 0.0, 0.8333, 0.4374], ["Ga", 1.0, 0.3333, 0.4374], ["N", 0.0, 0.5, 0.4236], ["N", 0.1667, 0.8333, 0.4236], ["N", 0.0, 0.0, 0.4236], ["N", 0.1667, 0.3333, 0.4236], ["N", 0.3333, 0.6667, 0.4236], ["N", 0.3333, 0.1667, 0.4236], ["N", 0.5, 0.5, 0.4236], ["N", 0.6667, 0.8333, 0.4236], ["N", 0.5, 0.0, 0.4236], ["N", 0.6667, 0.3333, 0.4236], ["N", 0.8333, 0.6667, 0.4236], ["N", 0.8333, 0.1667, 0.4236], ["Ga", 0.0, 0.5, 0.3814], ["Ga", 0.1667, 0.8333, 0.3814], ["Ga", 0.0, 0.0, 0.3814], ["Ga", 0.1667, 0.3333, 0.3814], ["Ga", 0.3333, 0.6667, 0.3814], ["Ga", 0.3333, 0.1667, 0.3814], ["Ga", 0.5, 0.5, 0.3814], ["Ga", 0.6667, 0.8333, 0.3814], ["Ga", 0.5, 0.0, 0.3814], ["Ga", 0.6667, 0.3333, 0.3814], ["Ga", 0.8333, 0.6667, 0.3814], ["Ga", 0.8333, 0.1667, 0.3814], ["N", 0.1667, 0.6667, 0.3676], ["N", 0.3333, 1.0, 0.3676], ["N", 0.1667, 0.1667, 0.3676], ["N", 0.3333, 0.5, 0.3676], ["N", 0.5, 0.8333, 0.3676], ["N", 0.5, 0.3333, 0.3676], ["N", 0.6667, 0.6667, 0.3676], ["N", 0.8333, 1.0, 0.3676], ["N", 0.6667, 0.1667, 0.3676], ["N", 0.8333, 0.5, 0.3676], ["N", 0.0, 0.8333, 0.3676], ["N", 1.0, 0.3333, 0.3676], ["H", 0.3333, 1.0, 0.3456], ["H", 0.1667, 0.1667, 0.3456], ["H", 0.3333, 0.5, 0.3456], ["H", 0.5, 0.8333, 0.3456], ["H", 0.6667, 0.6667, 0.3456], ["H", 0.6667, 0.1667, 0.3456], ["H", 0.8333, 0.5, 0.3456], ["H", 0.0, 0.8333, 0.3456], ["H", 1.0, 0.3333, 0.3456], ["Ga", 0.9985, 0.4994, 0.0006], ["Ga", 0.1627, 0.83, 0.9989], ["Ga", 0.9968, 0.9956, 0.0015], ["Ga", 0.1625, 0.3298, 0.0006], ["Ga", 0.3311, 0.6661, 0.9991], ["Ga", 0.3314, 0.167, 0.0009], ["Ga", 0.4982, 0.501, 0.9991], ["Ga", 0.6646, 0.8323, 0.0001], ["Ga", 0.4953, 0.9988, 0.0004], ["Ga", 0.6616, 0.332, 0.0005], ["Ga", 0.8324, 0.6655, 0.9997], ["Ga", 0.8298, 0.1643, 0.0012], ["N", 0.1657, 0.6637, 0.0143], ["N", 0.3303, 0.9997, 0.0138], ["N", 0.1643, 0.1652, 0.0143], ["N", 0.3299, 0.498, 0.0128], ["N", 0.4984, 0.8337, 0.0136], ["N", 0.4961, 0.3347, 0.0142], ["N", 0.6645, 0.6663, 0.0138], ["N", 0.831, 0.9986, 0.0142], ["N", 0.6629, 0.1653, 0.0137], ["N", 0.8302, 0.4965, 0.0139], ["N", 0.9983, 0.831, 0.0146], ["N", 0.9974, 0.3313, 0.0142], ["Ga", 0.1669, 0.6665, 0.0558], ["Ga", 0.3325, 0.9996, 0.0558], ["Ga", 0.1665, 0.1665, 0.0562], ["Ga", 0.3332, 0.5001, 0.0554], ["Ga", 0.4998, 0.8334, 0.0558], ["Ga", 0.4994, 0.334, 0.056], ["Ga", 0.6667, 0.6667, 0.0557], ["Ga", 0.8329, 0.9995, 0.0562], ["Ga", 0.6659, 0.1666, 0.056], ["Ga", 0.8331, 0.4998, 0.0559], ["Ga", 0.0, 0.8326, 0.0561], ["Ga", 0.9999, 0.3335, 0.0562], ["N", 0.0, 0.5, 0.0699], ["N", 0.1667, 0.8333, 0.0699], ["N", 0.0, 0.0, 0.0699], ["N", 0.1667, 0.3333, 0.0699], ["N", 0.3333, 0.6667, 0.0699], ["N", 0.3333, 0.1667, 0.0699], ["N", 0.5, 0.5, 0.0699], ["N", 0.6667, 0.8333, 0.0699], ["N", 0.5, 0.0, 0.0699], ["N", 0.6667, 0.3333, 0.0699], ["N", 0.8333, 0.6667, 0.0699], ["N", 0.8333, 0.1667, 0.0699], ["Ga", 0.0, 0.5, 0.1121], ["Ga", 0.1667, 0.8333, 0.1121], ["Ga", 0.0, 0.0, 0.1121], ["Ga", 0.1667, 0.3333, 0.1121], ["Ga", 0.3333, 0.6667, 0.1121], ["Ga", 0.3333, 0.1667, 0.1121], ["Ga", 0.5, 0.5, 0.1121], ["Ga", 0.6667, 0.8333, 0.1121], ["Ga", 0.5, 0.0, 0.1121], ["Ga", 0.6667, 0.3333, 0.1121], ["Ga", 0.8333, 0.6667, 0.1121], ["Ga", 0.8333, 0.1667, 0.1121], ["N", 0.1667, 0.6667, 0.1259], ["N", 0.3333, 1.0, 0.1259], ["N", 0.1667, 0.1667, 0.1259], ["N", 0.3333, 0.5, 0.1259], ["N", 0.5, 0.8333, 0.1259], ["N", 0.5, 0.3333, 0.1259], ["N", 0.6667, 0.6667, 0.1259], ["N", 0.8333, 1.0, 0.1259], ["N", 0.6667, 0.1667, 0.1259], ["N", 0.8333, 0.5, 0.1259], ["N", 0.0, 0.8333, 0.1259], ["N", 1.0, 0.3333, 0.1259], ["Ga", 0.1667, 0.6667, 0.1682], ["Ga", 0.3333, 1.0, 0.1682], ["Ga", 0.1667, 0.1667, 0.1682], ["Ga", 0.3333, 0.5, 0.1682], ["Ga", 0.5, 0.8333, 0.1682], ["Ga", 0.5, 0.3333, 0.1682], ["Ga", 0.6667, 0.6667, 0.1682], ["Ga", 0.8333, 1.0, 0.1682], ["Ga", 0.6667, 0.1667, 0.1682], ["Ga", 0.8333, 0.5, 0.1682], ["Ga", 0.0, 0.8333, 0.1682], ["Ga", 1.0, 0.3333, 0.1682], ["N", 0.0, 0.5, 0.182], ["N", 0.1667, 0.8333, 0.182], ["N", 0.0, 0.0, 0.182], ["N", 0.1667, 0.3333, 0.182], ["N", 0.3333, 0.6667, 0.182], ["N", 0.3333, 0.1667, 0.182], ["N", 0.5, 0.5, 0.182], ["N", 0.6667, 0.8333, 0.182], ["N", 0.5, 0.0, 0.182], ["N", 0.6667, 0.3333, 0.182], ["N", 0.8333, 0.6667, 0.182], ["N", 0.8333, 0.1667, 0.182], ["Ga", 0.0, 0.5, 0.2242], ["Ga", 0.1667, 0.8333, 0.2242], ["Ga", 0.0, 0.0, 0.2242], ["Ga", 0.1667, 0.3333, 0.2242], ["Ga", 0.3333, 0.6667, 0.2242], ["Ga", 0.3333, 0.1667, 0.2242], ["Ga", 0.5, 0.5, 0.2242], ["Ga", 0.6667, 0.8333, 0.2242], ["Ga", 0.5, 0.0, 0.2242], ["Ga", 0.6667, 0.3333, 0.2242], ["Ga", 0.8333, 0.6667, 0.2242], ["Ga", 0.8333, 0.1667, 0.2242], ["N", 0.1667, 0.6667, 0.2381], ["N", 0.3333, 1.0, 0.2381], ["N", 0.1667, 0.1667, 0.2381], ["N", 0.3333, 0.5, 0.2381], ["N", 0.5, 0.8333, 0.2381], ["N", 0.5, 0.3333, 0.2381], ["N", 0.6667, 0.6667, 0.2381], ["N", 0.8333, 1.0, 0.2381], ["N", 0.6667, 0.1667, 0.2381], ["N", 0.8333, 0.5, 0.2381], ["N", 0.0, 0.8333, 0.2381], ["N", 1.0, 0.3333, 0.2381], ["H", 0.3333, 1.0, 0.2601], ["H", 0.1667, 0.1667, 0.2601], ["H", 0.3333, 0.5, 0.2601], ["H", 0.5, 0.8333, 0.2601], ["H", 0.6667, 0.6667, 0.2601], ["H", 0.6667, 0.1667, 0.2601], ["H", 0.8333, 0.5, 0.2601], ["H", 0.0, 0.8333, 0.2601], ["H", 1.0, 0.3333, 0.2601], ["Hf", 0.8783, 0.5369, 0.675], ["N", 0.7971, 0.4613, 0.8498], ["O", 0.1704, 0.6694, 0.9103], ["O", 0.4516, 0.2442, 0.7523], ["Hf", 0.6871, 0.2705, 0.7321], ["O", 0.9474, 0.8827, 0.8048], ["O", 0.784, 0.7292, 0.7526], ["O", 0.6522, 0.1626, 0.9154], ["O", 0.5104, 0.8432, 0.9158], ["O", 0.7213, 0.2715, 0.8003], ["Hf", 0.6689, 0.5041, 0.9356], ["Al", 0.0345, 0.8536, 0.6627], ["N", 0.1898, 0.0669, 0.8491], ["N", 0.8242, 0.5084, 0.9081], ["Hf", 0.0013, 0.5807, 0.8339], ["N", 0.9806, 0.809, 0.9083], ["Al", 0.3337, 0.9849, 0.6628], ["O", 0.6827, 0.5285, 0.6854], ["Hf", 0.5375, 0.83, 0.6719], ["O", 0.3483, 0.8632, 0.6906], ["O", 0.1809, 0.8621, 0.6428], ["O", 0.0343, 0.6736, 0.7492], ["O", 0.5837, 0.4429, 0.7991], ["Al", 0.3834, 0.083, 0.7731], ["O", 0.8228, 0.9902, 0.9126], ["Al", 0.8605, 0.6197, 0.761], ["O", 0.1979, 0.9926, 0.6868], ["O", 0.9719, 0.4705, 0.6452], ["N", 0.025, 0.7584, 0.8536], ["O", 0.6184, 0.3215, 0.9615], ["Hf", 0.1569, 0.736, 0.7138], ["O", 0.5044, 0.187, 0.6962], ["Al", 0.31, 0.3971, 0.7221], ["O", 0.9874, 0.7384, 0.6934], ["Hf", 0.7069, 0.3193, 0.8852], ["Hf", 0.4535, 0.666, 0.7651], ["O", 0.492, 0.6439, 0.6891], ["O", 0.0599, 0.551, 0.6955], ["N", 0.6272, 0.017, 0.6992], ["Hf", 0.7896, 0.8727, 0.7858], ["O", 0.8957, 0.6859, 0.6436], ["N", 0.7227, 0.4578, 0.7446], ["N", 0.3104, 0.7225, 0.7427], ["Hf", 0.4763, 0.164, 0.9346], ["O", 0.5495, 0.0854, 0.7581], ["O", 0.6853, 0.879, 0.6427], ["Hf", 0.164, 0.5024, 0.8926], ["O", 0.6843, 0.6419, 0.8481], ["O", 0.6109, 0.8621, 0.7482], ["N", 0.8483, 0.1649, 0.6476], ["Hf", 0.6697, 0.6698, 0.712], ["O", 0.6287, 0.1566, 0.8557], ["Al", 0.5554, 0.4245, 0.7608], ["O", 0.3603, 0.6845, 0.9597], ["O", 0.8322, 0.2229, 0.7463], ["Hf", 0.8488, 0.8441, 0.9331], ["O", 0.4036, 0.024, 0.807], ["Hf", 0.6011, 0.0874, 0.8177], ["Hf", 0.0191, 0.3523, 0.6766], ["Al", 0.7304, 0.4316, 0.8122], ["O", 0.347, 0.533, 0.9039], ["O", 0.0006, 0.44, 0.7932], ["O", 0.4527, 0.4637, 0.6442], ["O", 0.6763, 0.847, 0.9599], ["Hf", 0.9963, 0.6546, 0.9356], ["O", 0.2941, 0.5662, 0.7894], ["Hf", 0.1578, 0.9748, 0.8898], ["O", 0.173, 0.3838, 0.6454], ["O", 0.5436, 0.3204, 0.9052], ["N", 0.0862, 0.2351, 0.8], ["O", 0.6729, 0.3384, 0.6441], ["Hf", 0.3094, 0.1364, 0.7164], ["O", 0.2295, 0.099, 0.7873], ["Hf", 0.6843, 0.1703, 0.6671], ["O", 0.0033, 0.3446, 0.9103], ["Hf", 0.1199, 0.9002, 0.8217], ["O", 0.8702, 0.5858, 0.7976], ["O", 0.3316, 0.9917, 0.9104], ["O", 0.9823, 0.9716, 0.6467], ["Hf", 0.6845, 0.0126, 0.9325], ["O", 0.3164, 0.1698, 0.9602], ["Al", 0.1535, 0.1523, 0.947], ["O", 0.2029, 0.2243, 0.7376], ["Al", 0.5508, 0.5582, 0.8237], ["O", 0.4933, 0.9932, 0.6456], ["O", 0.1145, 0.5134, 0.8533], ["Al", 0.1026, 0.1369, 0.7696], ["N", 0.8361, 0.6602, 0.9594], ["O", 0.832, 0.1721, 0.9609], ["O", 0.5093, 0.5201, 0.9591], ["Hf", 0.2405, 0.2357, 0.8233], ["N", 0.1655, 0.8019, 0.9598], ["Hf", 0.9037, 0.226, 0.7872], ["O", 0.3777, 0.1588, 0.6451], ["O", 0.3716, 0.6735, 0.6457], ["Al", 0.3377, 0.514, 0.6646], ["Al", 0.9855, 0.3211, 0.9472], ["O", 0.954, 0.1505, 0.694], ["O", 0.0062, 0.9996, 0.9616], ["Hf", 0.8242, 0.6545, 0.8761], ["Hf", 0.498, 0.6588, 0.9295], ["O", 0.1592, 0.1253, 0.9107], ["O", 0.5873, 0.702, 0.7986], ["N", 0.6777, 0.6683, 0.912], ["N", 0.7651, 0.8658, 0.6949], ["N", 0.9176, 0.0404, 0.7598], ["Hf", 0.4679, 0.9242, 0.7313], ["O", 0.1267, 0.293, 0.9602], ["O", 0.7461, 0.0321, 0.8051], ["N", 0.4743, 0.5187, 0.7423], ["O", 0.3858, 0.4227, 0.8336], ["N", 0.8071, 0.331, 0.6933], ["Hf", 0.8082, 0.0325, 0.7238], ["Hf", 0.5159, 0.3482, 0.6669], ["Hf", 0.155, 0.6162, 0.7769], ["O", 0.4906, 0.0056, 0.9593], ["O", 0.9947, 0.4777, 0.9605], ["O", 0.3739, 0.3261, 0.6959], ["Hf", 0.3237, 0.8229, 0.9354], ["Al", 0.8568, 0.0064, 0.6643], ["O", 0.1622, 0.7429, 0.8066], ["O", 0.2219, 0.4439, 0.697], ["O", 0.296, 0.9733, 0.741]]}, "definitions": "The barrier for holes is the channel's valence edge less the insulator's, and that for electrons is the insulator's conduction edge less the channel's. By our own rule, the glass's valence edge passes over one filled level for every 20 anions, which in oxides usually puts it 0.2 to 0.7 eV under the highest, and with nitrogen can put it further. Its conduction edge passes over up to as many empty levels that are spread over fewer than ten atoms.", "run_times": ["r²SCAN and HSE06 on the channel's crystal (4 atoms): 11 s on 16 vCPUs (Intel Xeon).", "melt, quench and vibrations of the glass with PET-MAD, 6 runs (107 atoms): 1,385 to 3,462 s each on 4 vCPUs (AMD EPYC, Intel Xeon).", "r²SCAN relaxation of the glass in the DFT code, 6 runs (107 atoms): 176 to 462 s each on 16 vCPUs (AMD EPYC, Intel Xeon).", "levels of the glass in the DFT code, once with HSE06 and twice with dielectric-dependent PBE0, 6 runs (107 atoms): 370 to 725 s each on 16 vCPUs (AMD EPYC, Intel Xeon).", "melt and quench of the insulator on the channel with PET-MAD, 10 runs (291 atoms): 1,362 to 1,567 s each on 16 vCPUs (AMD EPYC).", "r²SCAN relaxation of the stack in the DFT code, 10 runs (381 atoms): 504 to 1,273 s each on 16 vCPUs (Intel Xeon)."]}